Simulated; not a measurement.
{"formula": "Ba7Sc6Al2O19", "space_group": "P6_3/mmc", "property": "relaxed structure and formation energy", "method": {"name": "r²SCAN", "program": "dft", "known_error": "On oxides and halides in our tests, it missed measured formation enthalpies by 0.07 eV per atom and volumes by 1% on average. Its competing phases and elements may have used any of our builds. Put on one zero, their energies agreed within 0.13 meV per atom in nine of ten, but about one magnetic run in fifty ended in another state."}, "notes": ["A learned potential took the relaxation's first steps, and DFT finished it. No distortion of lower symmetry was looked for, except any that an order of spins or orbitals brings, so the crystal may be unstable against one.", "The hull is built from a list of measured and predicted phases of these elements, in the same method. Most of those were relaxed by a learned potential and then loosely by DFT, which in a few left the potential's cell as it was.", "In our tests the cohesive energies of 22 transition metals missed by 0.4 eV per atom on average, and a compound carries its elements' errors in proportion.", "A label such as Ba1 counts that element's sites, in the structure's order.", "The formation energy is relative to bcc Ba, hcp Sc (ferromagnetic in r²SCAN, unlike the real metal; the moments lower that metal by about 40 meV per Sc atom), fcc Al and O₂ molecules.", "Our list of phases has no other structure of this formula, so none was compared.", "The gap in r²SCAN is typically 20 to 30% too narrow, by our tests."], "values": {"formation_energy_eV_per_atom": -3.445, "energy_above_hull_meV_per_atom": 0, "cohesive_energy_eV_per_atom": 6.37, "band_gap_eV": 2.85, "gap_is_direct": true, "least_direct_gap_eV": 2.85, "density_g_per_cm3": 5.13, "volume_Å3_per_atom": 15.12, "magnetic_order": "none", "dimensions_of_bonding": 3, "is_polar": false, "nearest_neighbours_Å": {"Al–O": 1.73, "Sc–O": 2.06, "Ba–O": 2.66}, "neighbours": {"Ba1": "9 O (6 at 2.86 and 3 at 3.35 Å)", "Ba2 and Ba4": "9 O at 2.66 to 2.95 Å", "Ba3": "12 O (6 at 2.90, 3 at 2.98 and 3 at 3.21 Å) [BaO₁₂ cuboctahedron]", "Sc1 and Sc3": "6 O at 2.06 to 2.17 Å [ScO₆ octahedron, angles 81 to 94°]", "Sc2": "6 O (3 at 2.08 and 3 at 2.23 Å) [ScO₆ trigonal prism]", "Al": "4 O (1 at 1.73 and 3 at 1.75 Å) [AlO₄ tetrahedron]", "O1": "2 Al at 1.73 Å (180° apart) and 3 Ba at 3.35 Å", "O2": "2 Sc at 2.06 and 2.10 Å (178° apart) and 4 Ba (1 at 2.66, 1 at 2.71 and 2 at 2.90 Å)", "O3": "1 Al at 1.75 Å, 1 Sc at 2.13 Å (Al–O–Sc 162°) and 4 Ba (1 at 2.86, 2 at 2.93 and 1 at 3.21 Å)", "O4": "3 Sc (1 at 2.08, 1 at 2.17 and 1 at 2.23 Å) and 3 Ba (2 at 2.95 and 1 at 2.98 Å)"}, "shortest_distances_of_other_pairs_Å": {"Sc–Sc": 2.96, "Ba–Sc": 3.31, "Ba–Al": 3.33, "Al–Al": 3.45, "Ba–Ba": 3.78, "Sc–Al": 3.83}, "lowest_mixture_of_other_formulas": [{"formula": "Ba3Sc4O9", "space_group": "R-3", "share_of_atoms": 0.549, "formation_energy_eV_per_atom": -3.522, "structure_is_by_analogy": true}, {"formula": "Ba6Sc2Al4O15", "space_group": "P2/c", "share_of_atoms": 0.397, "formation_energy_eV_per_atom": -3.318, "structure_is_by_analogy": true}, {"formula": "Ba3Sc2O6", "space_group": "I4/mmm", "share_of_atoms": 0.054, "formation_energy_eV_per_atom": -3.325, "structure_is_from": "OQMD"}], "energy_above_that_mixture_meV_per_atom": -14}, "measured": ["Measured: volume 15.13 Å³/atom (diffraction)."], "structure": {"cell": {"a": 5.797, "c": 35.323}, "sites": [["Ba", "2b", 0, 0, 0.25], ["Ba", "4e", 0, 0, 0.0535], ["Ba", "4f", "1/3", "2/3", 0.107], ["Ba", "4f", "1/3", "2/3", 0.6723], ["Sc", "4e", 0, 0, 0.1483], ["Sc", "4f", "1/3", "2/3", 0.0052], ["Sc", "4f", "1/3", "2/3", 0.5787], ["Al", "4f", "1/3", "2/3", 0.2011], ["O", "2c", "1/3", "2/3", 0.25], ["O", "12k", 0.166, 0.332, 0.6123], ["O", "12k", 0.1684, 0.3368, 0.1848], ["O", "12k", 0.4952, 0.9904, 0.5381]], "relaxed_in": "r²SCAN", "before_relaxation": {"source": "a calculated one from the Materials Project", "space_group": "P6_3/mmc", "cell": {"a": 5.857, "c": 35.675}, "sites": [["Ba", "2b", 0, 0, 0.25], ["Ba", "4e", 0, 0, 0.0536], ["Ba", "4f", "1/3", "2/3", 0.1074], ["Ba", "4f", "1/3", "2/3", 0.6724], ["Sc", "4e", 0, 0, 0.1484], ["Sc", "4f", "1/3", "2/3", 0.0055], ["Sc", "4f", "1/3", "2/3", 0.5787], ["Al", "4f", "1/3", "2/3", 0.2012], ["O", "2c", "1/3", "2/3", 0.25], ["O", "12k", 0.1661, 0.3322, 0.6124], ["O", "12k", 0.1683, 0.3366, 0.1849], ["O", "12k", 0.4951, 0.9902, 0.5381]]}}, "notes_on_the_results": {"notes": ["Through its 9 to 12 O, each Ba shares faces with 0 to 6 Ba, 2 to 7 Sc and 0 to 1 Al, edges with 0 to 6 Ba, 0 to 6 Sc and 0 to 6 Al, and corners with 9 to 12 Ba and 0 to 3 Sc. Through its 6 O, Sc1 shares faces with 8 Ba, and corners with 3 Sc (Sc–O–Sc 178°) and 3 Al. Through its 6 O, Sc2 shares faces with 1 Ba and 1 Sc, edges with 6 Ba and 3 Sc, and corners with 3 Ba and 3 Sc (Sc–O–Sc 173°). Through its 6 O, Sc3 shares faces with 7 Ba and 1 Sc, and corners with 6 Sc (Sc–O–Sc 173 to 178°). Through its 4 O, Al shares a face with 1 Ba, edges with 6 Ba, and corners with 3 Sc and 1 Al (Al–O–Al 180°).", "The relaxed crystal is itself among the listed phases, one from the Materials Project, and the Materials Project or the COD lists a sample in its space group.", "No moments survive from a start with parallel spins.", "The band gap is direct, at Γ."]}, "run_times": {"relaxation_and_ground_state": ["The learned potential PET-MAD, first guess at the structure, which DFT may not use (68 atoms): 15 s on 4 vCPUs (Intel Xeon).", "r²SCAN single point (68 atoms, 16 k-points, spin-polarised): 41 s on 4 vCPUs (AMD EPYC).", "r²SCAN single point (68 atoms, 98 k-points): 3 s on one H100 GPU.", "r²SCAN relaxation (68 atoms, 16 k-points, 6 steps): 5 s on one H100 GPU.", "r²SCAN single point with band energies, 2 runs (68 atoms, 16 k-points): 27 s (bands at 3 k-points) and 2.7 min (bands at 26 k-points) on 4 vCPUs.", "Together these used 16 vCPU-minutes and 8 s of an H100."]}}